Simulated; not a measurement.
{"formula": "La6O8Se", "space_group": "R-3", "property": "refractive index and optical absorption", "method": {"name": "r²SCAN by independent particles, moved to HSE06's gap, without excitons, local fields, phonons or spin–orbit coupling", "program": "dft", "known_error": "In our tests on 54 crystals with direct gaps over 1.2 eV, it missed the refractive index measured below the gap by 3% on average, while Abbe numbers were about a quarter too high, and absorption near the edge was often only half the measured."}, "notes": ["r²SCAN misplaces the f levels of La, so the transitions from or to them are unreliable.", "Coordinates of k are in the reciprocal axes of the conventional cell.", "The remaining notes are on the crystal's structure and ground state.", "The gap in r²SCAN is typically 20 to 30% too narrow, by our tests."], "structure": {"cell": {"a": 6.942, "c": 19.71}, "sites": [["La", "18f", 0.0095, 0.3195, 0.2445], ["O", "6c", 0, 0, 0.3167], ["O", "18f", 0.0057, 0.3471, 0.7885], ["Se", "3a", 0, 0, 0]], "relaxed_in": "r²SCAN", "starting_structure": "a calculated one from the Alexandria database"}, "values": {"refractive_index_at_long_wavelengths": 2.1, "electronic_permittivity": 4.41, "refractive_index_at_589_nm": 2.15, "refractive_index_at_589_nm_by_polarisation": {"across c": 2.16, "along c": 2.14}, "birefringence_at_long_wavelengths": 0.024, "birefringence_at_589_nm": 0.025, "abbe_number": 29, "onset_of_direct_absorption_at_1_per_μm_eV": 4.76, "onset_above_band_gap_eV": 0.27, "onset_of_direct_absorption_at_10_per_μm_eV": 5.19, "direct_absorption_at_589_nm_per_μm": 0, "efficiency_of_an_ideal_solar_cell_0.5_μm_thick_by_direct_absorption_percent": 0.0}, "ground_state": {"method": "r²SCAN", "program": "dft", "energy_above_hull_meV_per_atom": 78, "magnetic_order": "none"}, "notes_on_the_results": {"notes": ["Every transition is moved up by 0.85 eV, which makes the least direct gap 4.69 eV, as in HSE06. The band gap in HSE06 is 4.48 eV, and without phonons nothing is absorbed between the two.", "The transition across r²SCAN's least direct gap, at the zone-boundary point k = (0, 0.5, 1), is weak: its Kane energy 2|p|²/m is 0.07 eV, as a mean over polarisations. The first transition at that point whose mean Kane energy is 1 eV or more lies 1.29 eV higher.", "The polarisations' onsets lie close together: their spread, from where one reaches 1 per μm to where all do, is 0.06 eV.", "Up to 12 eV, the mean ε₂, smoothed by 0.1 eV, has peaks of 5.8 at 7.0 eV and 6.7 at 9.4 eV.", "The onsets share the error of HSE06's gap. In our tests on crystals other than halides to which it gave 4 to 6 eV, HSE06 missed 14 measured band gaps by 0.4 eV on average, nearly always too narrow, and 28 edges of absorption by as much, either way."]}, "run_times": {"this_property": ["HSE06 single point with band energies (15 atoms, 25 k-points, bands at 4 k-points): 21 s on 16 vCPUs (AMD EPYC).", "r²SCAN single point with independent-particle optics (15 atoms, 4×4×4 k-mesh, 192 bands, k·p interpolation between the k-points): 1.8 min on 4 vCPUs (AMD EPYC).", "r²SCAN single point with independent-particle optics (15 atoms, 4×4×4 k-mesh, 1 k-point for the optics, 102 empty bands): 21 s on 4 vCPUs (AMD EPYC).", "Together these used 14 vCPU-minutes."]}}